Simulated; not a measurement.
{"formula": "DyFeO3", "space_group": "Pnma", "property": "relaxed structure and ground state", "method": {"name": "LDA", "program": "our DFT code", "in_general": "The crystal is relaxed with density functional theory in our DFT code, a plane-wave PAW code, using LDA, the local density approximation, with spin. DFT starts from a learned potential's guess (PET-MAD or PET-OMat) where that lies near the starting structure, and from the starting structure too where the guess goes far. A few collinear magnetic orders are tried wherever a moment survives, and the relaxation keeps the starting symmetry unless such an order lowers it. All this is at 0 K, for perfectly ordered crystals, without zero-point energy, spin–orbit coupling, a Hubbard U or long-range dispersion forces.", "caveats": ["Holding 4f in the core can leave false steps in formation energy against La and Lu, which keep it in the valence. We haven't measured them in LDA. A frozen 4f shell overstates the lanthanides' contraction. In our r²SCAN tests against measured cells, insulators' volumes were typically 2% too large with Pr or Nd and 1 to 2% too small with Dy to Tm, against 0.5% too large with Y, La or Lu.", "The ground state's runs didn't search the filling of the open d or f shell, so a state of lower energy, perhaps with a gap, may have been missed.", "Its PAW files were made for PBE, and in tests two programs' LDA formation energies typically differed by 0.01 eV per atom, and by 0.02 in oxides.", "Our PAW files hold the 4f electrons of Dy in the core, as those of a trivalent ion, so its 4f moments and levels are left out unless a method treats that shell by name."]}, "notes": ["Dy is calculated as trivalent, with its 4f electrons held in the core, so their moment and levels are left out. Its PAW file is pslibrary's, regenerated by Quantum ESPRESSO 7.5's atomic code with an added f projector that was set by agreement with VASP.", "Holding 4f in the core can leave false steps in formation energy against La and Lu, which keep it in the valence. We haven't measured them in LDA. A frozen 4f shell overstates the lanthanides' contraction. In our r²SCAN tests against measured cells, insulators' volumes were typically 2% too large with Pr or Nd and 1 to 2% too small with Dy to Tm, against 0.5% too large with Y, La or Lu."], "structure": {"cell": {"a": 5.435, "b": 7.216, "c": 4.985}, "sites": [["Dy", "4c", 0.0766, 0.25, 0.4756], ["Fe", "4a", 0, 0, 0], ["O", "4c", 0.4742, 0.25, 0.5971], ["O", "8d", 0.1984, 0.5481, 0.6887]], "relaxed_in": "LDA", "starting_structure": "a measured one from the Crystallography Open Database", "before_relaxation": {"space_group": "Pnma", "cell": {"a": 5.596, "b": 7.629, "c": 5.301}, "sites": [["Dy", "4c", 0.0666, 0.25, 0.4828], ["Fe", "4a", 0, 0, 0], ["O", "4c", 0.4626, 0.25, 0.6081], ["O", "8d", 0.1967, 0.5557, 0.6925]]}}, "values": {"volume_Å3_per_atom": 9.77, "density_g_per_cm3": 9.05, "formation_energy_eV_per_atom": -2.761, "band_gap_eV": 0.0, "magnetic_order_without_4f_moments": "ferromagnetic", "net_spin_moment_without_4f_moments_μB_per_formula_unit": 1.0, "largest_atomic_spin_moment_without_4f_moments_μB": 0.8}, "measured": ["Measured at 293 K: a = 5.596 Å, b = 7.629 Å and c = 5.301 Å (Streltsov and Ishizawa, Acta Crystallographica B, 1999; COD 2003125). The relaxed volume is 13.6% smaller. In the measured cell, the relaxed fractional coordinates put every atom within 0.09 Å of its measured place."], "notes_on_the_results": {"notes": ["Relaxed DyFeO₃: space group Pnma, 20 atoms in the primitive cell, 9.77 Å³ per atom, 9.05 g/cm³", "Neighbours: Dy has 8 O at 2.20 to 2.49 Å [1 more O at 2.91 Å]. Fe has 6 O (2 at 1.87 and 4 at 1.92 Å) [FeO₆ octahedron]. O1 has 2 Fe at 1.87 Å (149° apart) and 2 Dy at 2.20 and 2.24 Å. O2 has 2 Fe at 1.92 Å (147° apart) and 3 Dy (1 at 2.24, 1 at 2.38 and 1 at 2.49 Å). The shortest Dy–Fe distance is 2.93 Å, Dy–Dy 3.53 Å and Fe–Fe 3.61 Å.", "Formation energy: −2.761 eV per atom, from hcp Dy (space group P6_3/mmc), hcp Fe (space group P6_3/mmc; LDA puts this form 160 meV per atom lower than bcc Fe) and O₂ molecules.", "Magnetism: ferromagnetic, with a net moment of 1.00 μB per formula unit (μ₀M = 0.238 T). The pairs that O bridges at over 140° are Fe–O–Fe at 3.61 Å (149°) and 3.69 Å (147°). The moments within atomic spheres, whose radii are about 0.4 of each atom's shortest bond and so grow with it, are Fe 0.80, O1 0.04 μB. Dy's 4f moment is left out, since its 4f electrons are held in the core.", "This is the lowest state found from 23 collinear starts. On the structure relaxed from parallel spins, rougher runs with fewer k-points give the states these energies in meV per Fe, by the share of Fe–Fe pairs that are opposed: parallel, 0; none at 3.61 Å, 1/4 at 3.69 Å and half at 4.99 Å, +12.2; half at 3.61 Å, none at 3.69 Å and none at 4.99 Å, +15.6; none at 3.61 Å, half at 3.69 Å and none at 4.99 Å, +20; all at 3.61 Å, all at 3.69 Å and none at 4.99 Å, +85. With each relaxed and with the full k-points, the best other state of short period (none at 3.61 Å, half at 3.69 Å and all at 4.99 Å) lies 16.0 meV per Fe higher. An order that turns over less often, as with two layers up and two down, or unevenly, as with one spin in four, lies closer to parallel spins, at +10.9 meV per Fe with the full k-points, but isn't counted as the best other state. The list leaves out further states, from +21 up.", "Band gap (LDA): none, so it is a metal. The density of states at the Fermi level, averaged over about 0.1 eV, is 0.60 per eV per atom. Its spin polarisation is 100%, in favour of the minority spin. It is a half-metal: the majority spin has a gap of 0.65 eV, with the Fermi level 0.44 eV above the gap's lower edge."]}, "run_times": {"this_calculation": ["Our DFT code, LDA single point, 15 runs (20 atoms): from 5 s (96 k-points, light settings) to 31 s (90 k-points, spin-polarised, light settings) on 4 vCPUs, summing to 4.7 min.", "Our DFT code, LDA single point, 21 runs (spin-polarised): from 10 s (40 atoms, 48 k-points, light settings) to 14 min (80 atoms, 128 k-points) on 16 vCPUs, summing to 23 min.", "Our DFT code, LDA relaxation, 6 runs (spin-polarised): from 2.0 min (40 atoms, 100 k-points, 6 steps) to 14 min (80 atoms, 48 k-points, 6 steps) on 16 vCPUs, summing to 31 min.", "Our DFT code, LDA single point with band energies, 2 runs (20 atoms, 512 k-points, spin-polarised): 29 s (bands at 215 k-points) and 35 s (bands at 16 k-points) on 16 vCPUs.", "Together these used 15 vCPU-hours."]}}